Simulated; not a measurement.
{"formula": "Ba2ScAlO5", "space_group": "Cm", "property": "Raman spectrum", "method": {"name": "harmonic modes at Γ, from force constants, Born charges and Raman tensors by perturbation theory in r²SCAN, with Placzek's formula for a powder's areas at 532 nm and 300 K, off resonance", "program": "The DFT code, with our own scripts for the modes, their symmetries and their areas", "known_error": "In our tests on 40 insulators, half of 110 measured Raman lines were met within 1.4%, and nine in ten within 7%; none of those crystals had an imaginary mode at Γ."}, "notes": ["Strongest means of largest area. Widths aren't calculated, and a narrow line may stand taller.", "A mode whose frequency is imaginary or zero has no Raman strength.", "Only a few kinds of bond are examined in naming a mode's motion, so it may also stretch others.", "A negative frequency is an imaginary one.", "Stability away from Γ wasn't calculated.", "The remaining notes are on the crystal's structure and ground state.", "The gap in r²SCAN is typically 20 to 30% too narrow, by our tests."], "caution": "Some of these results are doubtful; see the notes after them.", "values": {"lines_allowed_by_symmetry": 78, "strongest_line_cm-1": null, "strongest_line_percent_of_area": null, "strongest_line_efficiency_1e-9_per_cm_per_sr": null, "total_efficiency_1e-9_per_cm_per_sr": null, "lines": [{"frequency_cm-1": -51, "symmetry": "A″", "area_percent_of_strongest": null, "kinetic_energy_and_motion": "O 89%"}, {"frequency_cm-1": 44, "symmetry": "A″", "area_percent_of_strongest": null, "kinetic_energy_and_motion": "O 60%, Ba 31%"}, {"frequency_cm-1": 50, "symmetry": "A″", "area_percent_of_strongest": null, "kinetic_energy_and_motion": "Ba 51%, O 44%"}, {"frequency_cm-1": 55, "symmetry": "A′", "area_percent_of_strongest": null, "kinetic_energy_and_motion": "Ba 71%"}, {"frequency_cm-1": 56, "symmetry": "A″", "area_percent_of_strongest": null, "kinetic_energy_and_motion": "O 58%, Ba 34%"}, {"frequency_cm-1": 63, "symmetry": "A′", "area_percent_of_strongest": null, "kinetic_energy_and_motion": "Ba 63%, O 30%"}, {"frequency_cm-1": 67, "symmetry": "A′", "area_percent_of_strongest": null, "kinetic_energy_and_motion": "Ba 83%"}, {"frequency_cm-1": 69, "symmetry": "A″", "area_percent_of_strongest": null, "kinetic_energy_and_motion": "O 64%, Ba 34%"}, {"frequency_cm-1": 78, "symmetry": "A′", "area_percent_of_strongest": null, "kinetic_energy_and_motion": "Ba 76%, O 20%"}, {"frequency_cm-1": 83, "symmetry": "A′", "area_percent_of_strongest": null, "kinetic_energy_and_motion": "Ba 85%"}, {"frequency_cm-1": 91, "symmetry": "A″", "area_percent_of_strongest": null, "kinetic_energy_and_motion": "Ba 80%, O 17%"}, {"frequency_cm-1": 93, "symmetry": "A′", "area_percent_of_strongest": null, "kinetic_energy_and_motion": "Ba 92%"}, {"frequency_cm-1": 96, "symmetry": "A″", "area_percent_of_strongest": null, "kinetic_energy_and_motion": "Ba 69%, O 28%"}, {"frequency_cm-1": 96, "symmetry": "A′", "area_percent_of_strongest": null, "kinetic_energy_and_motion": "Ba 87%"}, {"frequency_cm-1": 100, "symmetry": "A′", "area_percent_of_strongest": null, "kinetic_energy_and_motion": "Ba 87%"}, {"frequency_cm-1": 103, "symmetry": "A′", "area_percent_of_strongest": null, "kinetic_energy_and_motion": "Ba 90%"}, {"frequency_cm-1": 105, "symmetry": "A″", "area_percent_of_strongest": null, "kinetic_energy_and_motion": "Ba 91%"}, {"frequency_cm-1": 106, "symmetry": "A″", "area_percent_of_strongest": null, "kinetic_energy_and_motion": "O 90%"}, {"frequency_cm-1": 111, "symmetry": "A″", "area_percent_of_strongest": null, "kinetic_energy_and_motion": "Ba 52%, O 46%"}, {"frequency_cm-1": 112, "symmetry": "A′", "area_percent_of_strongest": null, "kinetic_energy_and_motion": "Ba 93%"}, {"frequency_cm-1": 127, "symmetry": "A′", "area_percent_of_strongest": null, "kinetic_energy_and_motion": "Ba 46%, O 41%"}, {"frequency_cm-1": 135, "symmetry": "A″", "area_percent_of_strongest": null, "kinetic_energy_and_motion": "O 52%, Ba 33%"}, {"frequency_cm-1": 140, "symmetry": "A″", "area_percent_of_strongest": null, "kinetic_energy_and_motion": "O 94%"}, {"frequency_cm-1": 142, "symmetry": "A′", "area_percent_of_strongest": null, "kinetic_energy_and_motion": "O 42%, Ba 38%"}, {"frequency_cm-1": 144, "symmetry": "A′", "area_percent_of_strongest": null, "kinetic_energy_and_motion": "O 50%, Ba 32%"}, {"frequency_cm-1": 146, "symmetry": "A′", "area_percent_of_strongest": null, "kinetic_energy_and_motion": "O 43%, Ba 37%"}, {"frequency_cm-1": 155, "symmetry": "A′", "area_percent_of_strongest": null, "kinetic_energy_and_motion": "O 67%, Ba 27%"}, {"frequency_cm-1": 158, "symmetry": "A″", "area_percent_of_strongest": null, "kinetic_energy_and_motion": "O 64%, Ba 20%"}, {"frequency_cm-1": 164, "symmetry": "A″", "area_percent_of_strongest": null, "kinetic_energy_and_motion": "O 97%"}, {"frequency_cm-1": 166, "symmetry": "A′", "area_percent_of_strongest": null, "kinetic_energy_and_motion": "O 46%, Ba 29%, Sc 19%"}, {"frequency_cm-1": 188, "symmetry": "A″", "area_percent_of_strongest": null, "kinetic_energy_and_motion": "O 77%"}, {"frequency_cm-1": 208, "symmetry": "A′", "area_percent_of_strongest": null, "kinetic_energy_and_motion": "O 48%, Sc 38%"}, {"frequency_cm-1": 215, "symmetry": "A′", "area_percent_of_strongest": null, "kinetic_energy_and_motion": "O 58%, Sc 26%"}, {"frequency_cm-1": 233, "symmetry": "A′", "area_percent_of_strongest": null, "kinetic_energy_and_motion": "O 58%, Sc 28%"}, {"frequency_cm-1": 252, "symmetry": "A′", "area_percent_of_strongest": null, "kinetic_energy_and_motion": "O 55%, Al 22%, Sc 21%"}, {"frequency_cm-1": 256, "symmetry": "A″", "area_percent_of_strongest": null, "kinetic_energy_and_motion": "O 70%, Sc 25%"}, {"frequency_cm-1": 277, "symmetry": "A″", "area_percent_of_strongest": null, "kinetic_energy_and_motion": "O 92%"}, {"frequency_cm-1": 284, "symmetry": "A′", "area_percent_of_strongest": null, "kinetic_energy_and_motion": "O 92%"}, {"frequency_cm-1": 295, "symmetry": "A″", "area_percent_of_strongest": null, "kinetic_energy_and_motion": "O 57%, Sc 41%"}, {"frequency_cm-1": 301, "symmetry": "A″", "area_percent_of_strongest": null, "kinetic_energy_and_motion": "O 56%, Sc 42%"}, {"frequency_cm-1": 303, "symmetry": "A′", "area_percent_of_strongest": null, "kinetic_energy_and_motion": "O 57%, Sc 39%"}, {"frequency_cm-1": 311, "symmetry": "A′", "area_percent_of_strongest": null, "kinetic_energy_and_motion": "O 50%, Sc 47%"}, {"frequency_cm-1": 313, "symmetry": "A′", "area_percent_of_strongest": null, "kinetic_energy_and_motion": "Sc 49%, O 44%"}, {"frequency_cm-1": 315, "symmetry": "A″", "area_percent_of_strongest": null, "kinetic_energy_and_motion": "O 72%, Sc 26%"}, {"frequency_cm-1": 323, "symmetry": "A″", "area_percent_of_strongest": null, "kinetic_energy_and_motion": "O 66%, Sc 31%"}, {"frequency_cm-1": 330, "symmetry": "A′", "area_percent_of_strongest": null, "kinetic_energy_and_motion": "Sc 55%, O 33%"}, {"frequency_cm-1": 337, "symmetry": "A″", "area_percent_of_strongest": null, "kinetic_energy_and_motion": "O 53%, Sc 47%"}, {"frequency_cm-1": 349, "symmetry": "A′", "area_percent_of_strongest": null, "kinetic_energy_and_motion": "O 61%, Sc 30%"}, {"frequency_cm-1": 359, "symmetry": "A′", "area_percent_of_strongest": null, "kinetic_energy_and_motion": "O 79%, Sc 15%"}, {"frequency_cm-1": 361, "symmetry": "A″", "area_percent_of_strongest": null, "kinetic_energy_and_motion": "O 97%"}, {"frequency_cm-1": 373, "symmetry": "A′", "area_percent_of_strongest": null, "kinetic_energy_and_motion": "O 80%"}, {"frequency_cm-1": 383, "symmetry": "A′", "area_percent_of_strongest": null, "kinetic_energy_and_motion": "O 74%, Sc 17%"}, {"frequency_cm-1": 398, "symmetry": "A″", "area_percent_of_strongest": null, "kinetic_energy_and_motion": "O 82%, Al 17%"}, {"frequency_cm-1": 405, "symmetry": "A″", "area_percent_of_strongest": null, "kinetic_energy_and_motion": "Al 61%, O 35%; stretches Al–O"}, {"frequency_cm-1": 412, "symmetry": "A′", "area_percent_of_strongest": null, "kinetic_energy_and_motion": "O 70%, Al 28%"}, {"frequency_cm-1": 441, "symmetry": "A″", "area_percent_of_strongest": null, "kinetic_energy_and_motion": "O 52%, Al 42%"}, {"frequency_cm-1": 446, "symmetry": "A′", "area_percent_of_strongest": null, "kinetic_energy_and_motion": "Al 58%, O 30%"}, {"frequency_cm-1": 453, "symmetry": "A′", "area_percent_of_strongest": null, "kinetic_energy_and_motion": "O 53%, Al 27%, Sc 18%"}, {"frequency_cm-1": 461, "symmetry": "A′", "area_percent_of_strongest": null, "kinetic_energy_and_motion": "O 78%, Al 17%"}, {"frequency_cm-1": 474, "symmetry": "A″", "area_percent_of_strongest": null, "kinetic_energy_and_motion": "O 99%; stretches Al–O"}, {"frequency_cm-1": 498, "symmetry": "A′", "area_percent_of_strongest": null, "kinetic_energy_and_motion": "O 47%, Al 46%"}, {"frequency_cm-1": 522, "symmetry": "A″", "area_percent_of_strongest": null, "kinetic_energy_and_motion": "Al 67%, O 31%; stretches Al–O"}, {"frequency_cm-1": 527, "symmetry": "A′", "area_percent_of_strongest": null, "kinetic_energy_and_motion": "O 56%, Al 29%, Sc 16%"}, {"frequency_cm-1": 530, "symmetry": "A′", "area_percent_of_strongest": null, "kinetic_energy_and_motion": "O 56%, Al 42%"}, {"frequency_cm-1": 553, "symmetry": "A′", "area_percent_of_strongest": null, "kinetic_energy_and_motion": "O 83%, Al 17%; stretches Al–O"}, {"frequency_cm-1": 563, "symmetry": "A″", "area_percent_of_strongest": null, "kinetic_energy_and_motion": "O 93%; stretches Al–O"}, {"frequency_cm-1": 576, "symmetry": "A′", "area_percent_of_strongest": null, "kinetic_energy_and_motion": "O 78%, Al 21%; stretches Al–O"}, {"frequency_cm-1": 611, "symmetry": "A′", "area_percent_of_strongest": null, "kinetic_energy_and_motion": "O 72%, Sc 28%"}, {"frequency_cm-1": 630, "symmetry": "A′", "area_percent_of_strongest": null, "kinetic_energy_and_motion": "O 88%; stretches Al–O"}, {"frequency_cm-1": 640, "symmetry": "A′", "area_percent_of_strongest": null, "kinetic_energy_and_motion": "O 71%, Al 28%; stretches Al–O"}, {"frequency_cm-1": 669, "symmetry": "A″", "area_percent_of_strongest": null, "kinetic_energy_and_motion": "O 76%, Sc 24%"}, {"frequency_cm-1": 698, "symmetry": "A′", "area_percent_of_strongest": null, "kinetic_energy_and_motion": "O 64%, Al 36%; stretches Al–O"}, {"frequency_cm-1": 739, "symmetry": "A′", "area_percent_of_strongest": null, "kinetic_energy_and_motion": "O 84%; stretches Al–O"}, {"frequency_cm-1": 757, "symmetry": "A″", "area_percent_of_strongest": null, "kinetic_energy_and_motion": "O 62%, Al 38%; stretches Al–O"}, {"frequency_cm-1": 782, "symmetry": "A′", "area_percent_of_strongest": null, "kinetic_energy_and_motion": "O 79%, Al 16%; stretches Al–O"}, {"frequency_cm-1": 802, "symmetry": "A′", "area_percent_of_strongest": null, "kinetic_energy_and_motion": "O 90%; stretches Al–O"}, {"frequency_cm-1": 809, "symmetry": "A′", "area_percent_of_strongest": null, "kinetic_energy_and_motion": "O 78%, Al 15%; stretches Al–O"}, {"frequency_cm-1": 823, "symmetry": "A′", "area_percent_of_strongest": null, "kinetic_energy_and_motion": "O 83%; stretches Al–O"}], "optical_modes_by_where_symmetry_allows_them": {"Raman and infrared": "47A′ + 31A″"}, "mean_electronic_permittivity": 3.72}, "structure": {"cell": {"a": 10.069, "b": 5.774, "c": 14.472, "beta": 90.61}, "sites": [["Ba", "2a", 0, 0, 0], ["Ba", "2a", 0.0024, 0, 0.2993], ["Ba", "2a", 0.3193, 0, 0.1497], ["Ba", "2a", 0.3504, 0, 0.658], ["Ba", "2a", 0.667, 0, 0.8343], ["Ba", "2a", 0.6768, 0, 0.4601], ["Sc", "2a", 0.008, 0, 0.5373], ["Sc", "2a", 0.3309, 0, 0.9075], ["Sc", "2a", 0.3377, 0, 0.3909], ["Al", "2a", 0.6447, 0, 0.0516], ["Al", "2a", 0.647, 0, 0.2439], ["Al", "2a", 0.9906, 0, 0.7732], ["O", "2a", 0.1653, 0, 0.7881], ["O", "2a", 0.1976, 0, 0.5095], ["O", "2a", 0.489, 0, 0.9925], ["O", "2a", 0.4933, 0, 0.3026], ["O", "2a", 0.9226, 0, 0.6606], ["O", "4b", 0.1182, 0.2871, 0.1475], ["O", "4b", 0.2372, 0.2665, 0.9845], ["O", "4b", 0.242, 0.2673, 0.311], ["O", "4b", 0.4252, 0.2499, 0.8236], ["O", "4b", 0.4386, 0.2415, 0.4714]], "relaxed_in": "r²SCAN", "starting_structure": "a calculated one from the Alexandria database"}, "ground_state": {"method": "r²SCAN", "program": "dft", "energy_above_hull_meV_per_atom": 71, "magnetic_order": "none"}, "notes_on_the_results": {"notes": ["Its lines under 50 cm⁻¹ aren't counted among the strongest, in the shares or in the efficiencies. They lie close to the laser's own line, and their areas go nearly as the inverse square of an unsure frequency. As calculated, and in percent of the strongest line above 50 cm⁻¹, the area is 33 at 44 cm⁻¹.", "By the unsettled areas, the line of largest area above 50 cm⁻¹, at 56 cm⁻¹ and of symmetry A″, has an efficiency of 121 × 10⁻⁹ per cm and steradian, and 24% of the area of all the transverse lines above 50 cm⁻¹. Together, they have 498 × 10⁻⁹ per cm and steradian.", "No strongest line or area counts as a value, since the structure is unstable as calculated.", "In the vibration at 56 cm⁻¹, with the largest move of an atom taken as 0.1 Å, the first-order changes of length include −0.03 to +0.03 Å for Al–O (1.75 to 1.91 Å long, and changing most at 1.88) and −0.07 to +0.07 Å for Ba–O (2.62 to 3.03 Å long, and changing most at 3.00).", "For the three strongest lines above 50 cm⁻¹ by the unsettled areas, the sites with at least 15% of the kinetic energy are: O6 (35%) in the A″ line at 56 cm⁻¹; O4 (24%), O9 (21%) and O3 (20%) in the A′ line at 782 cm⁻¹; Ba4 (29%) and Ba2 (18%) in the A′ line at 63 cm⁻¹. An element's sites are numbered in the structure's order.", "With a least direct gap of only 2.36 eV in r²SCAN, the Raman strengths are rough, and in our test a gap of 1.2 eV gave ZnO the wrong strongest line. They grow fast as a gap narrows, so any error in the gap shows in them, and a laser of 2.33 eV that is near the real gap, or above it, gives other strengths, by resonance.", "An imaginary frequency means that in r²SCAN the crystal would distort along that vibration. Moving the atoms along the vibration at 51i cm⁻¹ would lower the space group to P1.", "Polar modes are given at their transverse frequencies, with only the Raman area that is scattered within about 15 cm⁻¹ of those. Their longitudinal and oblique waves scatter at other frequencies, up to 834 cm⁻¹, and are left out of the lines, the total and the shares."]}, "run_times": {"this_property": ["r²SCAN DFPT Γ-point phonons, permittivity and Born charges with their ground state (27 atoms, 50 k-points, further k-points of its own for the field's response): 3.8 min on 16 vCPUs (Intel Xeon).", "r²SCAN DFPT Raman tensors and χ⁽²⁾ with their ground state (27 atoms, 32 k-points, further k-points of its own for the field's response): 5.1 min on 16 vCPUs (Intel Xeon).", "Together these used 2.4 vCPU-hours."]}}